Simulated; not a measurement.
{"formula": "Na2BaMg(PO4)2", "space_group": "P-3", "property": "surface energy and band edges", "of": {"face": "(0 1 -1 2)", "termination": "O, with NaO at 0.89 Å beneath it as cut"}, "method": {"name": "r²SCAN on a slab, with HSE06 for the band edges that are marked so", "program": "dft", "known_error": "In our tests on ten faces, ionisation energies were on average 0.4 eV off in HSE06 and 0.8 in r²SCAN, and up to 1.1 and 1.7 too low (MgO), and seven faces' affinities 0.3 and 0.4 eV off on average, and up to 0.9 and 1.2; the surface energy is untested."}, "notes": ["The band edges are the crystal's own, and leave out the face's states in the gap.", "The cut isn't flat, but goes round some atoms.", "The cut breaks 19.7 Na–O (2.39 to 2.92 Å), 13.1 Ba–O (2.79 to 3.06 Å) and 3.3 Mg–O (2.07 Å) bonds per nm², for the two new faces together.", "The slab is bare and stoichiometric. A learned potential (PET-OMat) chose its cut and starting positions, from which r²SCAN relaxed it, with its middle held. A reconstruction may have been missed.", "The remaining notes are on the crystal's structure and ground state.", "The gap in r²SCAN is typically 20 to 30% too narrow, by our tests."], "caution": "Some of these results are doubtful; see the notes after them.", "values": {"surface_energy_J_per_m2": 0.76, "ionisation_energy_eV": 6.95, "electron_affinity_eV": 0.89, "ionisation_energy_hse06_eV": 7.76, "electron_affinity_hse06_eV": 0.67, "gap_at_face_eV": 4.49, "filled_surface_states_above_valence_top_eV": 0.78, "empty_surface_states_below_conduction_bottom_eV": 0.8, "tensile_surface_stress_averaged_over_directions_N_per_m": 0.9, "outer_atoms_move_out_from_slab_middle_A": {"O": -0.32}}, "structure": {"cell": {"a": 5.299, "c": 6.966}, "sites": [["Na", "2d", "1/3", "2/3", 0.3203], ["Ba", "1a", 0, 0, 0], ["Mg", "1b", 0, 0, 0.5], ["P", "2d", "1/3", "2/3", 0.7563], ["O", "2d", "1/3", "2/3", 0.9754], ["O", "6g", 0.1282, 0.3565, 0.678]], "relaxed_in": "r²SCAN", "starting_structure": "a measured one from the Crystallography Open Database", "slab": {"atoms": 84, "thickness_A": 16.6, "surface_cell": {"a": 5.3, "b": 11.52, "gamma": 90.0}}}, "ground_state": {"method": "r²SCAN", "program": "dft", "energy_above_hull_meV_per_atom": 0, "magnetic_order": "none"}, "notes_on_the_results": {"notes": ["The gap is wider than any in our tests, so the band edges may be off by more than in those."]}, "run_times": {"this_property": ["The learned potential PET-OMat, first guess at the structure, which DFT may not use (14 atoms): 11 s on 4 vCPUs (AMD EPYC).", "The learned potential PET-OMat, screening and relaxations of candidate slabs, 3 runs (at most 128 atoms): from 2.6 min (1 face) to 13 min (13 faces) on 16 vCPUs (AMD EPYC), summing to 19 min.", "r²SCAN relaxation in a fixed cell, 8 runs (cell with vacuum): from 28 s (56 atoms, 8 k-points, 6 steps) to 1.7 min (140 atoms, 6 k-points, 8 steps) on 16 vCPUs, summing to 6.7 min.", "r²SCAN single point, 14 runs: from 5 s (28 atoms, 36 k-points) to 50 s (140 atoms, 6 k-points, cell with vacuum) on 16 vCPUs (AMD EPYC), summing to 5.1 min.", "r²SCAN single point, 2 runs (14 atoms, 72 k-points): 10 to 11 s each on 4 vCPUs (AMD EPYC).", "r²SCAN single point with band energies, 4 runs (cell with vacuum): from 59 s (70 atoms, 12 k-points, bands at 29 k-points) to 2.0 min (140 atoms, 6 k-points, bands at 17 k-points) on 16 vCPUs (AMD EPYC), summing to 5.5 min.", "r²SCAN single point with band energies, 2 runs (14 atoms, bands at 1 k-point): 7 s (36 k-points) and 7 s (48 k-points) on 4 vCPUs (AMD EPYC).", "HSE06 single point with band energies (14 atoms, 36 k-points, bands at 3 k-points): 14 s on 16 vCPUs (AMD EPYC).", "HSE06 single point, 4 runs (cell with vacuum): from 34 s (42 atoms, 6 k-points) to 1.7 min (56 atoms, 6 k-points) on 16 vCPUs (AMD EPYC), summing to 4.8 min.", "Together these used 11 vCPU-hours.", "These runs were for 4 cuts of its faces together."]}}